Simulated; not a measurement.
{"material": "amorphous La₀.₇Zr₀.₃O₁.₆₅ on Si₃Ge", "family": "amorphous insulators on silicon, germanium and other cubic channels", "design": {"channel": "Si3Ge", "host": "La", "guest": "Zr", "share": 0.3, "nitrogen": 0}, "what": "one cell of amorphous La₀.₇Zr₀.₃O₁.₆₅", "formula": "La26Zr11O61", "method": "Quenched from the melt with the learned potential PET-MAD, which also gave the vibrations, and relaxed with its cell in r²SCAN (our DFT code). The gap with vibrations is from one snapshot, so its difference from the gap at rest is noisy. A gap is at Γ. It passes over one filled level for every 20 anions, and up to as many empty ones that are spread over fewer than ten atoms. The optical permittivity is from r²SCAN in VASP.", "check_against_measurements": {"summary": "This method failed its check, against internal photoemission from one group on 12 channels and photoemission from seven groups on silicon. Between channels, a change in the insulator's conduction edge over the channel's valence edge was 0.68 eV off (root mean square), where 0.5 was allowed and predicting no change gives 0.70. A change of insulator was 0.69 eV off for electrons, against 0.64, and 0.87 for holes, against 0.92. Without silica, both were about twice as far off as predicting no change. Against internal photoemission, the conduction edges of insulators other than silica lay 0.5 eV too low on silicon, on average, and 0.5 eV too high on germanium. Barriers for holes were 0.7 eV too high on average, and Al₂O₃'s and HfO₂'s on silicon 0.9 to 2.3 eV too high. Nine of the alloy channels weren't compared, SiGe among them. The channel's gap, which the barrier for electrons subtracts, is unchecked, as are the density, the permittivity and the bonds.", "properties": {}}, "caveats": ["By our own rule, a cell is partly crystallised if its cations' strongest Bragg peak is over half a perfect crystal's. Glassy ones have 0.15 to 0.4 of it, and some lie between.", "The hybrid's gaps of these glasses can miss those of real films by about 2 eV either way. Silica's is 9.9 eV against a measured 8.9 (Afanas'ev and Stesmans, 2000)."], "quench_ps": 13.8, "partly_crystallised": false, "density_g_cm3": 5.779, "optical_permittivity_zz": 4.181, "gap_ev": {"r2scan": 4.078, "hse06": 5.102, "dielectric_dependent_pbe0": 5.755, "dielectric_dependent_pbe0_with_vibrations": 5.555}, "cations": {"La": {"anions_around": 6.769, "median_bond_angstrom": 2.49}, "Zr": {"anions_around": 5.727, "median_bond_angstrom": 2.092}}, "largest_force_left_ev_angstrom": 0.036, "structure_from_learned_potential": {"lattice_angstrom": [[11.688, 0.0, 0.0], [0.0, 11.688, 0.0], [0.0, 0.0, 11.688]], "sites_fractional": [["O", 0.1987, 0.3661, 0.7433], ["La", 0.9883, 0.3995, 0.0672], ["La", 0.6609, 0.5301, 0.908], ["La", 0.7983, 0.5929, 0.3443], ["O", 0.7693, 0.0377, 0.201], ["O", 0.4453, 0.7019, 0.3153], ["Zr", 0.6981, 0.2629, 0.4273], ["La", 0.2688, 0.5726, 0.0649], ["La", 0.3366, 0.8678, 0.2728], ["Zr", 0.8127, 0.8635, 0.2085], ["O", 0.6443, 0.3321, 0.9843], ["O", 0.7702, 0.5443, 0.7252], ["La", 0.0381, 0.063, 0.3903], ["La", 0.985, 0.3609, 0.399], ["O", 0.3681, 0.4672, 0.2575], ["O", 0.8188, 0.7103, 0.5224], ["O", 0.9962, 0.556, 0.4194], ["O", 0.2873, 0.7417, 0.958], ["La", 0.9975, 0.0363, 0.044], ["O", 0.08, 0.9248, 0.8904], ["La", 0.2713, 0.8979, 0.5726], ["La", 0.0155, 0.7459, 0.4981], ["O", 0.8559, 0.3805, 0.2359], ["O", 0.4701, 0.9317, 0.8353], ["O", 0.1446, 0.8692, 0.3753], ["Zr", 0.7458, 0.2127, 0.9069], ["O", 0.2494, 0.8465, 0.7503], ["O", 0.7827, 0.4001, 0.4886], ["O", 0.439, 0.8998, 0.1109], ["La", 0.9214, 0.3907, 0.7246], ["O", 0.9673, 0.9591, 0.2454], ["O", 0.6845, 0.8797, 0.0817], ["Zr", 0.0753, 0.8133, 0.2111], ["O", 0.6136, 0.5347, 0.2376], ["O", 0.607, 0.1644, 0.5269], ["O", 0.0063, 0.3145, 0.8887], ["La", 0.429, 0.1722, 0.4159], ["O", 0.2045, 0.6951, 0.2172], ["O", 0.4737, 0.3157, 0.6888], ["O", 0.5244, 0.5397, 0.7638], ["Zr", 0.8332, 0.2032, 0.2124], ["La", 0.6064, 0.8028, 0.4962], ["O", 0.2116, 0.1719, 0.3856], ["O", 0.5416, 0.3699, 0.4181], ["O", 0.6258, 0.0966, 0.9188], ["La", 0.1901, 0.2204, 0.6011], ["O", 0.1974, 0.6639, 0.5391], ["O", 0.0062, 0.2835, 0.5795], ["La", 0.4875, 0.1236, 0.7355], ["O", 0.829, 0.7358, 0.875], ["O", 0.0601, 0.6129, 0.0182], ["Zr", 0.8179, 0.7068, 0.6969], ["O", 0.8542, 0.1848, 0.3904], ["O", 0.6002, 0.6015, 0.4855], ["O", 0.6579, 0.2293, 0.2581], ["O", 0.6917, 0.7958, 0.3109], ["O", 0.0273, 0.5742, 0.6987], ["O", 0.1119, 0.1283, 0.7694], ["La", 0.2209, 0.2494, 0.1877], ["O", 0.8669, 0.0493, 0.8383], ["O", 0.014, 0.1914, 0.2153], ["O", 0.4602, 0.5055, 0.0141], ["O", 0.8595, 0.2081, 0.0393], ["O", 0.2781, 0.5847, 0.7735], ["La", 0.5296, 0.3631, 0.1458], ["La", 0.4347, 0.7311, 0.7819], ["La", 0.5695, 0.0468, 0.1608], ["Zr", 0.8936, 0.6694, 0.0152], ["O", 0.7441, 0.3023, 0.7629], ["La", 0.6742, 0.8966, 0.8825], ["Zr", 0.1701, 0.2458, 0.8863], ["O", 0.5838, 0.717, 0.9327], ["La", 0.1183, 0.7276, 0.8358], ["O", 0.4384, 0.8022, 0.5875], ["La", 0.6164, 0.4388, 0.6213], ["O", 0.0712, 0.0, 0.5803], ["La", 0.2048, 0.5502, 0.3579], ["O", 0.1811, 0.9257, 0.1338], ["O", 0.4763, 0.9961, 0.3395], ["La", 0.2975, 0.9454, 0.9528], ["O", 0.2097, 0.4162, 0.5098], ["O", 0.1665, 0.1364, 0.0214], ["O", 0.3538, 0.0841, 0.586], ["O", 0.9337, 0.7465, 0.3003], ["O", 0.3411, 0.1954, 0.8516], ["O", 0.8514, 0.5048, 0.9734], ["Zr", 0.1818, 0.5228, 0.6459], ["O", 0.7799, 0.6737, 0.1409], ["O", 0.4195, 0.2009, 0.1971], ["O", 0.6766, 0.8, 0.6958], ["La", 0.5709, 0.7226, 0.1309], ["Zr", 0.0049, 0.9916, 0.7499], ["La", 0.3861, 0.4082, 0.8355], ["O", 0.118, 0.4194, 0.2352], ["O", 0.9669, 0.8164, 0.6963], ["O", 0.22, 0.3752, 0.0064], ["O", 0.9471, 0.8294, 0.0786], ["Zr", 0.5, 0.5387, 0.358]]}, "structure_after_r2scan": {"lattice_angstrom": [[11.705, 0.241, -0.04], [0.241, 11.545, 0.256], [-0.04, 0.256, 11.9]], "sites_fractional": [["O", 0.1707, 0.3798, 0.7553], ["La", 0.9779, 0.3948, 0.0837], ["La", 0.6692, 0.516, 0.9039], ["La", 0.7876, 0.6024, 0.3511], ["O", 0.7346, 0.0139, 0.2711], ["O", 0.4304, 0.6849, 0.287], ["Zr", 0.6948, 0.2519, 0.4237], ["La", 0.2671, 0.5678, 0.0714], ["La", 0.3281, 0.8559, 0.2731], ["Zr", 0.8053, 0.8672, 0.2122], ["O", 0.6548, 0.322, 0.9859], ["O", 0.78, 0.5588, 0.7246], ["La", 0.0483, 0.0627, 0.3864], ["La", 0.9695, 0.3571, 0.3999], ["O", 0.3666, 0.4564, 0.2545], ["O", 0.8097, 0.7211, 0.5248], ["O", 0.9912, 0.5538, 0.4165], ["O", 0.2915, 0.7357, 0.957], ["La", 0.0086, 0.0444, 0.0312], ["O", 0.084, 0.9217, 0.8843], ["La", 0.2738, 0.9025, 0.5668], ["La", 0.0124, 0.7392, 0.4982], ["O", 0.8527, 0.3485, 0.2275], ["O", 0.4702, 0.9313, 0.843], ["O", 0.1336, 0.8753, 0.3755], ["Zr", 0.7581, 0.2052, 0.8984], ["O", 0.2532, 0.8475, 0.7414], ["O", 0.7736, 0.3965, 0.4706], ["O", 0.4351, 0.8958, 0.1179], ["La", 0.9404, 0.4068, 0.7458], ["O", 0.9438, 0.9877, 0.2299], ["O", 0.6843, 0.8928, 0.0837], ["Zr", 0.0661, 0.8192, 0.2153], ["O", 0.613, 0.5277, 0.2343], ["O", 0.6046, 0.1507, 0.523], ["O", 0.9943, 0.2863, 0.9211], ["La", 0.422, 0.1773, 0.4181], ["O", 0.1849, 0.6899, 0.2235], ["O", 0.4963, 0.3213, 0.6931], ["O", 0.5326, 0.5438, 0.7605], ["Zr", 0.8366, 0.1644, 0.2221], ["La", 0.6081, 0.8163, 0.4922], ["O", 0.2058, 0.1806, 0.3852], ["O", 0.5387, 0.3603, 0.4159], ["O", 0.635, 0.1043, 0.8672], ["La", 0.1853, 0.2226, 0.6134], ["O", 0.2001, 0.6608, 0.5214], ["O", 0.0069, 0.3158, 0.5879], ["La", 0.4896, 0.1242, 0.7258], ["O", 0.8475, 0.7567, 0.8698], ["O", 0.0628, 0.6191, 0.0097], ["Zr", 0.8214, 0.7238, 0.6976], ["O", 0.8609, 0.1728, 0.3987], ["O", 0.5963, 0.6014, 0.4713], ["O", 0.6612, 0.2223, 0.2602], ["O", 0.6779, 0.7826, 0.3051], ["O", 0.0314, 0.5946, 0.6863], ["O", 0.1089, 0.1361, 0.7796], ["La", 0.2219, 0.2448, 0.1846], ["O", 0.8761, 0.0637, 0.8323], ["O", 0.0206, 0.1897, 0.1965], ["O", 0.4543, 0.4917, 0.006], ["O", 0.8233, 0.1435, 0.0548], ["O", 0.2847, 0.5876, 0.761], ["La", 0.5376, 0.3568, 0.1434], ["La", 0.4416, 0.7333, 0.7799], ["La", 0.5591, 0.0369, 0.187], ["Zr", 0.8972, 0.6776, 0.0135], ["O", 0.7612, 0.3274, 0.773], ["La", 0.6743, 0.8999, 0.8843], ["Zr", 0.1716, 0.2513, 0.8927], ["O", 0.5987, 0.7104, 0.936], ["La", 0.122, 0.7288, 0.8317], ["O", 0.4434, 0.8026, 0.5856], ["La", 0.6323, 0.4452, 0.6217], ["O", 0.0834, 0.0292, 0.5825], ["La", 0.2028, 0.5318, 0.3583], ["O", 0.1752, 0.9261, 0.1407], ["O", 0.4588, 0.9813, 0.3563], ["La", 0.3011, 0.941, 0.955], ["O", 0.2405, 0.4139, 0.5256], ["O", 0.193, 0.1279, 0.018], ["O", 0.3502, 0.0893, 0.5835], ["O", 0.9257, 0.7669, 0.3133], ["O", 0.3352, 0.2082, 0.831], ["O", 0.8585, 0.5151, 0.9666], ["Zr", 0.1874, 0.5277, 0.6414], ["O", 0.792, 0.6708, 0.1461], ["O", 0.4217, 0.1974, 0.2033], ["O", 0.6765, 0.8178, 0.6959], ["La", 0.5739, 0.7206, 0.128], ["Zr", 0.0095, 0.0004, 0.7453], ["La", 0.3928, 0.4106, 0.829], ["O", 0.1108, 0.4162, 0.2377], ["O", 0.9682, 0.8337, 0.6824], ["O", 0.2142, 0.3747, 0.0095], ["O", 0.9455, 0.8342, 0.0865], ["Zr", 0.4994, 0.5302, 0.3517]]}, "run_times": ["r²SCAN and HSE06 on the channel's crystal in our DFT code (8 atoms): 120 s on 16 vCPUs (Intel Xeon).", "melt, quench and vibrations of the glass with PET-MAD, 6 runs (98 atoms): 1,840 to 1,894 s each on 4 vCPUs (AMD EPYC).", "r²SCAN relaxation of the glass in our DFT code, 6 runs (98 atoms): 285 to 915 s each on 16 vCPUs (AMD EPYC, Intel Xeon).", "levels of the glass in our DFT code, once with HSE06 and twice with dielectric-dependent PBE0, 6 runs (98 atoms): 290 to 583 s each on 16 vCPUs (AMD EPYC).", "melt and quench of the insulator on the channel with PET-MAD, 10 runs (210 atoms): 434 to 1,147 s each on 16 vCPUs (AMD EPYC, Intel Xeon).", "r²SCAN relaxation of the stack in our DFT code, 10 runs (210 atoms): 219 to 472 s each on 16 vCPUs (AMD EPYC, Intel Xeon)."]}